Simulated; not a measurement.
{"formula": "NaCe5Te8", "space_group": "I-4", "property": "electric field gradients and quadrupole couplings", "method": {"name": "r²SCAN+rVV10", "program": "dft", "known_error": "In our tests on 74 crystals, none a known magnet or with a U, 83 quadrupole couplings lay typically 10% from the measured ones, but small ones can be far off, and in four salts with nearly degenerate d orbitals Fe's Mössbauer splittings were mostly 1.6 to 3 times too large."}, "notes": ["The gradients are for atoms at rest. Vzz is the tensor's principal value of largest size. A coupling is the size of eQVzz/h, for the isotope's tabulated quadrupole moment Q (Stone, IAEA, INDC(NDS)-0833, 2021). A site's number counts its element's sites in the structure's order.", "Spin–orbit coupling is left out, which can move the gradients at and beside Ce and Te. In our tests it moved some heavy elements' by next to nothing, and Bi's in Bi₂Se₃ by over half.", "The gradients are those of the magnetic state, whose order, uneven filling of the orbitals or slight distortion can give a site a gradient or an asymmetry that the structure's symmetry forbids. Where it makes a site's atoms differ, the largest is given. An NQR line leaves out the hyperfine field of that order, which would split it.", "The remaining notes are on the crystal's structure and ground state.", "r²SCAN leaves the 4f electron of trivalent Ce at the Fermi level, which can make an insulator a metal. A partly filled 4f shell has several states in r²SCAN, and a calculation can end in one that is up to 0.1 eV per atom above the lowest.", "r²SCAN+rVV10 can choose the wrong magnetic order, or give one to a crystal that really has none."], "caution": "The crystal's structure or ground state is in some doubt; see the notes after the results.", "structure": {"cell": {"a": 9.565, "c": 9.639}, "sites": [["Na", "2a", 0, 0, 0], ["Ce", "2c", 0, 0.5, 0.25], ["Ce", "8g", 0.1265, 0.2531, 0.6292], ["Te", "8g", 0.0742, 0.3235, 0.9524], ["Te", "8g", 0.0752, 0.1789, 0.3095]], "relaxed_in": "r²SCAN+rVV10", "starting_structure": "a calculated one, made by putting other elements into a structure from the Materials Project or the Crystallography Open Database and relaxing it with the learned potential PET-OMat"}, "values": {"sites": {"Na": {"Vzz_1e21_V_per_m2": 0.54, "asymmetry": 0.0, "Vzz_axis": "along c", "isotope": "23Na", "quadrupole_coupling_size_MHz": 1.37, "highest_NQR_line_MHz": 0.684}, "Ce1": {"Vzz_1e21_V_per_m2": null}, "Ce2": {"Vzz_1e21_V_per_m2": null}, "Te1": {"Vzz_1e21_V_per_m2": 4.54, "asymmetry": 0.62}, "Te2": {"Vzz_1e21_V_per_m2": -5.67, "asymmetry": 0.13}}}, "ground_state": {"method": "r²SCAN+rVV10", "program": "dft", "energy_above_hull_meV_per_atom": 0, "magnetic_order": "ferrimagnetic", "kind_of_order_is_decided_in_this_method": false}, "notes_on_the_results": {"notes": ["In 10²¹ V/m², Vzz comes out as +3.99 (asymmetry 0.00) at Ce1 and +5.44 (asymmetry 0.29) at Ce2. That isn't given as a value, since the f shell may be partly filled, and this calculation can't be relied on for which of its orbitals are filled.", "The remaining notes are on the crystal's structure and ground state.", "The magnetic order is undecided, since the lowest states are too close to rank with confidence.", "The magnetic order is in doubt, since the runs that ranked the orders may have filled the orbitals differently.", "Beside the open 4f shell of trivalent Ce, the gap in r²SCAN+rVV10 usually opens at the 4f levels, and one of this size was typically a third of HSE06's in our tests."]}, "run_times": {"this_property": ["r²SCAN+rVV10 single point with electric field gradients (14 atoms, 96 k-points, spin-polarised): 16 min on 16 vCPUs (AMD EPYC)."]}}